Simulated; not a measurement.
{"formula": "Ba3Cr2O8", "space_group": "R-3m", "property": "the electronic and static permittivities, Born charges and optical vibrations at Γ", "method": {"name": "the dielectric response, starting from the crystal as relaxed in r²SCAN", "program": "our DFT code", "run_in": "PBEsol+U", "as_run": ["Perturbation theory here doesn't take r²SCAN with spin, so the crystal was relaxed again in PBEsol+U, with a U of 2.8 eV on Cr. Its cell is then 2.7% smaller, and its gap on the k-mesh is 0.34 eV."], "in_general": "Perturbation theory gives the electronic permittivity and Born charges, without dispersion corrections. Where it can't take the ground state's functional, the crystal is relaxed in another. Harmonic vibrations give the ions' part. Against measurements, r²SCAN's electronic permittivity was typically 5% off (HSE06's 2%), at worst 31% high or 66% low, and the top frequency 3%. Across 120 crystals, r²SCAN's static permittivity was typically 4% off below 20, and 21% above. Our DFT code gives the electrons' response and force constants. A repeat uses VASP. Our own scripts take slopes where VASP gives only forces or Berry phases, impose symmetry and sum rules, find the modes, and apply Gonze and Lee's formulas.", "caveats": ["In our tests on other crystals, without a U, PBEsol's electronic permittivity was typically 10% above measurement, and more at narrow gaps."]}, "notes": ["Our DFT code calculated the response to a field and the vibrations at Γ by perturbation theory in PBEsol+U, for the relaxed crystal, in its magnetic order and averaged over that order's domains."], "caution": "Some of these results are doubtful; see the notes after them.", "structure": {"cell": {"a": 5.745, "c": 21.393}, "sites": [["Ba", "3a", 0, 0, 0], ["Ba", "6c", 0, 0, 0.206], ["Cr", "6c", 0, 0, 0.407], ["O", "6c", 0, 0, 0.3284], ["O", "18h", 0.1608, 0.8392, 0.5657]], "relaxed_in": "r²SCAN", "starting_structure": "a measured one from the Crystallography Open Database"}, "values": {"electronic_permittivity": 4.99, "static_permittivity": null, "refractive_index": 2.234, "birefringence": 0.166, "lowest_optical_vibration_at_Γ_in_cm⁻¹": -28, "highest_vibration_at_Γ_without_the_longitudinal_shift_in_cm⁻¹": 839, "highest_vibration_at_Γ_with_the_longitudinal_shift_in_cm⁻¹": 895}, "notes_on_the_results": {"notes": ["Perturbation theory here doesn't take r²SCAN with spin, so the crystal was relaxed again in PBEsol+U, with a U of 2.8 eV on Cr. Its cell is then 2.7% smaller, and its gap on the k-mesh is 0.34 eV. In our tests on other crystals, without a U, PBEsol's electronic permittivity was typically 10% above measurement, and more at narrow gaps.", "Electronic permittivity ε∞, with the ions held: 5.24 in the plane of a and b and 4.51 along c, with a mean of 4.99. Well below the gap and above the vibrations, the mean gives a refractive index of 2.234, and the birefringence is 0.166, with the lower index for a field along c.", "Born charges in e, as means over directions: Ba1 +2.78 (principal values +2.34, +2.99 and +2.99), Ba2 +3.16 (principal values +2.91, +2.91 and +3.68), Cr +3.59, O1 −1.96 (principal values −3.46, −1.21 and −1.21), O2 −2.06 (principal values −3.44, −1.45 and −1.29).", "The static permittivity is too unsure to count as a result. A vibration at Γ is imaginary, at 28i cm⁻¹, so in PBEsol+U the crystal would distort, unless zero-point motion or heat holds it. The ions' response holds only at a minimum. Moving the atoms along the vibration at 28i cm⁻¹ would lower the space group to Cm or C2, or further, depending on how its components are combined. From the electrons and the real vibrations alone, the static permittivity would be 17.4 in the plane of a and b and 12.5 along c, with a mean of 15.8.", "Optical vibrations at Γ, without the longitudinal shift, run from 28i to 839 cm⁻¹, and number 36. The lowest one's kinetic energy is 54% Ba and 44% O, and the highest one's 93% O. With the field that a long polar wave brings, the highest frequency in any direction is 895 cm⁻¹, and that vibration's kinetic energy is 74% O and 25% Cr.", "By site, the lowest vibration's kinetic energy is 50% Ba1 and 41% O1."], "on_the_method": {"caveats": ["The static permittivity is too unsure to count as a result. A vibration at Γ is imaginary, at 28i cm⁻¹, so in PBEsol+U the crystal would distort, unless zero-point motion or heat holds it."]}}, "run_times": {"this_calculation": ["Our DFT code, PBEsol+U single point, 2 runs (26 atoms, 32 k-points, spin-polarised): 33 to 34 s each on 4 vCPUs (AMD EPYC).", "Our DFT code, PBEsol+U single point (26 atoms, 120 k-points, spin-polarised): 23 s on 16 vCPUs (AMD EPYC).", "Our DFT code, PBEsol+U search for the lowest filling of the orbitals (26 atoms, 9 k-points, spin-polarised, light settings): 81 s on 4 vCPUs (AMD EPYC).", "Our DFT code, PBEsol+U relaxation, 2 runs (26 atoms, spin-polarised): 40 s (120 k-points, 2 steps) and 2.1 min (50 k-points, 10 steps) on 16 vCPUs (AMD EPYC).", "Our DFT code, PBEsol+U single point with band energies, 2 runs (26 atoms, 120 k-points, spin-polarised): 29 s (bands at 20 k-points) and 40 s (bands at 102 k-points) on 16 vCPUs (AMD EPYC).", "Our DFT code, PBEsol+U DFPT Γ-point phonons, permittivity and Born charges with their ground state (26 atoms, 120 k-points, 320-point k-mesh for the field's response in a reduced basis, spin-polarised): 70 min on 32 vCPUs (AMD EPYC).", "Together these used 39 vCPU-hours."]}}